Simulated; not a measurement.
{"material": "amorphous Zn₄₁Sn₂₅W₂₀Ga₁₄ oxide", "family": "amorphous oxide semiconductors", "design": {"base": "Zn", "second": "Ga", "second_percent": 14, "third": "Sn", "third_percent": 25, "fourth": "W", "fourth_percent": 20}, "nominal_atomic_percent": {"Ga": 5.15, "O": 63.24, "Sn": 9.19, "W": 7.35, "Zn": 15.07}, "method": "One cell of this glass, which learned potentials quenched from the melt and DFT then relaxed. One cell's values scatter about the glass's. Springs kept the hot anions from pairing. So fast a quench leaves more disorder than a real glass has, and the composition may really crystallise or unmix. VASP then calculated the cells in r²SCAN+rVV10 at one k-point, without spin. A cell counts as relaxed if no force is over 0.15 eV/Å. A learned potential proposes how the ions follow a strain or a field, and directions in which it slides are pinned. That can leave one cell's modulus a fifth too high. The moduli are Voigt's averages, an upper bound. Neighbours are counted within 1.32 times the cation's usual distance to its three nearest anions, and their means are over the cations. The mean bond length averages each kind of bond's median. The formation energy is from the elements' crystals and molecules, whose runs had their own cutoff and k-meshes, with no correction. The electrons' responses are plain r²SCAN's. ε∞ is from our DFT code, by perturbation theory on a 3×3×3 mesh, with the cells as VASP had relaxed them. The ions' part of κ is VASP's, with Born charges from a finite field at one k-point. The spectrum is VASP's, of independent electrons on a 3×3×3 mesh, with the empty bands raised by HSE06's shift. Tauc's line is fitted where α is 30,000 to 200,000 per cm, and no gap is given where it ends well below the cells' lowest transitions. The index is at 633 nm, from our DFT code's ε∞, with that spectrum's dispersion.", "check_against_measurements": {"summary": "Against measurements on dense films and bulk glasses of oxides and oxynitrides, this method's mean error, and its root-mean-square error in a change, were: density 1% low and 5% (45 cases); Young's modulus 18% low and 21% (29 cases); index 1% high and 3% (34 cases); dielectric constant κ 3% low and 37% (76 cases); Tauc gap 13% low and 23% (31 cases, and 1 with no value). Over amorphous materials of all sorts, they were 1% high and 2% for 50 bond lengths, and 1% high and 13% for 53 coordination numbers. No formation energy or thermal conductivity was compared. Those cases had ε∞ from VASP's finite field at one k-point, so the index and κ with our DFT code's ε∞ haven't been compared with measurements.", "properties": {"density": {"bar": "met", "least_change_taken_as_resolved": "12%"}, "Young's modulus": {"bar": "missed, with an error in a change of 21% (23% among films), against a bar of 11% and 64% for predicting no change", "least_change_taken_as_resolved": "26%"}, "refractive index": {"bar": "missed, with an error in a change of 4.1% among films, against a bar of 3.5% and 19% for predicting no change", "least_change_taken_as_resolved": "7%"}, "dielectric constant κ": {"bar": "missed, with an error in a change of 37% (45% among films), against a bar of 15% and 90% for predicting no change", "least_change_taken_as_resolved": "57%"}, "mean bond length": {"bar": "missed, with an error in a change of 2.7% among films, against a bar of 2% and 22% for predicting no change", "least_change_taken_as_resolved": "4%"}, "mean coordination number": {"bar": "missed, with an error in a change of 13% (15% among films), against a bar of 10% and 69% for predicting no change", "least_change_taken_as_resolved": "17%"}}}, "atoms_in_the_cell": {"Ga": 4, "O": 62, "Sn": 10, "W": 7, "Zn": 15}, "density_g_per_cm3": 6.0, "youngs_modulus_gpa": 84.696, "mean_coordination": 5.0, "mean_bond_length_angstrom": 1.976, "formation_energy_ev_per_atom": -1.854, "static_dielectric_constant": 11.337, "refractive_index": 1.995, "tauc_gap_ev": 3.504, "bulk_modulus_gpa": 63.621, "shear_modulus_gpa": 33.133, "electronic_dielectric_constant": 3.817, "hse06_gap_between_levels_at_gamma_ev": 3.244, "failures": [], "structure_from_the_learned_potential": {"cubic_cell_side_angstrom": 11.014, "positions_angstrom": {"Ga": [[4.47, 2.524, 3.488], [4.746, 5.48, 2.789], [5.326, 8.593, 2.088], [3.134, 7.731, 8.162]], "O": [[8.79, 7.845, 3.565], [4.303, 4.897, 0.918], [8.406, 5.417, 8.594], [7.719, 2.551, 7.41], [8.091, 7.097, 6.058], [10.498, 6.976, 8.353], [1.542, 0.002, 4.883], [5.672, 3.903, 3.139], [10.811, 7.765, 5.671], [5.157, 3.45, 9.049], [3.063, 10.718, 0.049], [8.306, 10.618, 0.647], [0.979, 10.504, 8.021], [5.852, 8.661, 5.409], [9.998, 4.86, 6.06], [3.22, 4.107, 7.424], [4.962, 2.147, 6.674], [9.413, 0.624, 9.004], [4.285, 9.1, 8.662], [1.982, 5.821, 5.422], [10.607, 3.228, 8.058], [6.757, 9.748, 2.846], [9.368, 9.246, 7.766], [9.956, 10.666, 3.656], [1.124, 8.735, 3.305], [2.199, 1.697, 7.518], [7.277, 10.704, 6.143], [0.034, 5.681, 3.359], [6.114, 4.832, 6.602], [8.037, 2.739, 4.841], [3.029, 3.235, 10.097], [6.47, 7.791, 7.986], [3.521, 3.585, 4.753], [10.474, 5.149, 10.285], [5.831, 6.897, 2.359], [8.241, 8.038, 9.961], [3.487, 1.87, 2.016], [5.421, 8.736, 0.26], [4.329, 10.645, 6.363], [5.455, 1.047, 3.958], [0.995, 6.623, 0.856], [6.648, 10.359, 9.088], [1.624, 8.205, 9.124], [10.71, 9.263, 10.579], [4.76, 5.908, 4.684], [8.051, 5.955, 0.697], [10.274, 1.2, 6.442], [5.667, 0.51, 0.775], [3.155, 6.114, 9.629], [8.186, 5.204, 3.752], [2.853, 5.907, 2.803], [4.006, 9.472, 2.958], [0.915, 1.236, 10.259], [5.817, 5.642, 9.751], [4.017, 6.57, 7.036], [7.786, 3.476, 10.172], [4.328, 0.953, 9.057], [9.479, 3.706, 1.435], [2.19, 8.556, 6.563], [7.767, 1.69, 2.379], [1.272, 0.416, 2.002], [1.37, 3.758, 1.463]], "Sn": [[8.463, 7.356, 8.015], [0.227, 1.365, 8.335], [6.917, 4.119, 8.335], [9.553, 6.408, 4.807], [5.829, 9.656, 7.283], [8.956, 9.909, 9.863], [2.145, 2.058, 0.536], [0.34, 8.615, 7.469], [9.377, 2.988, 6.362], [4.875, 10.365, 10.168]], "W": [[7.102, 0.202, 1.787], [3.513, 5.094, 5.865], [3.854, 2.325, 8.002], [0.651, 10.463, 3.447], [1.279, 5.443, 2.108], [8.932, 4.586, 11.011], [4.199, 4.82, 10.175]], "Zn": [[3.296, 10.898, 1.986], [7.772, 6.672, 2.462], [0.173, 7.364, 10.272], [4.798, 10.229, 4.559], [6.605, 1.487, 5.583], [8.796, 0.135, 7.164], [7.679, 8.907, 4.737], [1.393, 10.117, 10.16], [8.48, 3.377, 3.044], [5.939, 6.831, 6.221], [6.324, 7.528, 10.035], [6.719, 4.394, 4.835], [2.453, 10.653, 6.628], [10.518, 5.083, 8.165], [1.596, 7.69, 4.873]]}}, "structure_relaxed_by_dft": {"cubic_cell_side_angstrom": 10.936, "positions_angstrom": {"Ga": [[4.417, 2.459, 3.437], [4.733, 5.407, 2.68], [5.234, 8.536, 2.085], [3.119, 7.688, 8.174]], "O": [[8.793, 7.755, 3.425], [4.263, 4.826, 0.778], [8.374, 5.383, 8.56], [7.731, 2.552, 7.302], [8.088, 6.981, 6.022], [10.444, 6.978, 8.24], [1.285, 10.605, 5.037], [5.622, 3.815, 3.016], [10.738, 7.842, 5.587], [5.221, 3.291, 9.073], [2.951, 10.757, 0.136], [8.03, 10.552, 0.674], [1.014, 10.492, 8.0], [5.984, 8.66, 5.313], [10.045, 4.874, 5.984], [3.424, 4.183, 7.552], [5.019, 2.09, 6.618], [9.356, 0.685, 8.982], [4.26, 9.099, 8.609], [2.073, 5.678, 5.458], [10.57, 3.268, 8.026], [6.641, 9.686, 2.822], [9.282, 9.246, 7.729], [9.505, 10.243, 4.033], [1.037, 8.373, 3.313], [2.193, 1.783, 7.384], [7.223, 10.732, 6.14], [0.038, 5.534, 3.344], [6.037, 4.772, 6.526], [8.064, 2.751, 4.757], [2.986, 3.197, 9.89], [6.44, 7.777, 7.908], [3.639, 3.505, 4.834], [10.466, 5.256, 10.187], [5.783, 6.83, 2.216], [8.164, 7.994, 9.912], [3.209, 1.735, 2.173], [5.297, 8.691, 0.25], [4.311, 10.562, 6.252], [5.546, 1.005, 3.756], [1.041, 6.643, 0.885], [6.616, 10.345, 9.063], [1.586, 8.227, 9.136], [10.54, 9.246, 10.547], [4.839, 5.866, 4.59], [7.908, 5.886, 0.591], [10.251, 1.237, 6.401], [5.511, 0.666, 0.765], [3.131, 6.156, 9.499], [8.117, 5.188, 3.688], [2.869, 5.782, 2.801], [3.872, 9.337, 2.979], [0.853, 1.285, 10.246], [5.762, 5.603, 9.526], [4.079, 6.614, 6.943], [7.834, 3.384, 10.049], [4.201, 0.899, 8.981], [9.515, 3.769, 1.37], [2.197, 8.445, 6.594], [7.78, 1.757, 2.296], [0.873, 0.042, 2.287], [1.422, 3.743, 1.328]], "Sn": [[8.421, 7.333, 7.965], [0.243, 1.409, 8.302], [6.893, 4.071, 8.266], [9.52, 6.392, 4.722], [5.824, 9.623, 7.216], [8.786, 9.911, 9.834], [2.252, 2.045, 0.441], [0.331, 8.636, 7.43], [9.391, 3.027, 6.28], [4.814, 10.34, 10.143]], "W": [[6.898, 0.327, 1.849], [3.683, 5.079, 5.876], [3.868, 2.305, 7.913], [0.312, 9.989, 3.69], [1.285, 5.387, 2.072], [8.913, 4.591, 10.843], [4.154, 4.784, 9.954]], "Zn": [[2.839, 10.639, 2.114], [7.717, 6.632, 2.362], [0.123, 7.354, 10.247], [4.848, 10.115, 4.47], [6.632, 1.531, 5.485], [8.727, 0.237, 7.153], [7.832, 9.088, 4.553], [1.312, 10.069, 10.134], [8.515, 3.409, 2.962], [6.038, 6.836, 6.067], [6.265, 7.482, 9.975], [6.675, 4.362, 4.736], [2.48, 10.56, 6.633], [10.546, 5.112, 8.072], [1.676, 7.509, 4.94]]}}, "run_times": ["r²SCAN response to a field in our DFT code, 4 runs (98 to 100 atoms): 30 to 33 s each on one H100."]}